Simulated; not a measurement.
{"formula": "Ca4As2O", "space_group": "I4/mmm", "property": "surface energy and band edges", "of": {"face": "(1 0 3)", "termination": "half a plane of Ca, with As at 1.40 Å beneath it as cut"}, "method": {"name": "r²SCAN on a slab, with HSE06 for the band edges that are marked so", "program": "dft", "known_error": "In our tests on ten faces, ionisation energies were on average 0.4 eV off in HSE06 and 0.8 in r²SCAN, and up to 1.1 and 1.7 too low (MgO), and seven faces' affinities 0.3 and 0.4 eV off on average, and up to 0.9 and 1.2; the surface energy is untested."}, "notes": ["The band edges are the crystal's own, and leave out the face's states in the gap.", "The cut leaves half of one plane on each side, and a face that ends in a whole plane can have very different values.", "The cut breaks 19.3 Ca–As (2.95 to 3.25 Å) and 4.3 Ca–O (2.27 to 2.64 Å) bonds per nm², for the two new faces together.", "The slab is bare and stoichiometric. A learned potential (PET-OMat) chose its cut and starting positions, from which r²SCAN relaxed it, with its middle held. A reconstruction may have been missed.", "The remaining notes are on the crystal's structure and ground state.", "The gap in r²SCAN is typically 20 to 30% too narrow, by our tests."], "caution": "Some of these results are doubtful; see the notes after them.", "values": {"surface_energy_J_per_m2": 0.97, "ionisation_energy_eV": 2.15, "electron_affinity_eV": 0.56, "ionisation_energy_hse06_eV": 2.32, "electron_affinity_hse06_eV": 0.37, "gap_at_face_eV": 1.0, "empty_surface_states_below_conduction_bottom_eV": 0.58, "tensile_surface_stress_averaged_over_directions_N_per_m": -0.2, "outer_atoms_move_out_from_slab_middle_A": {"Ca": {"least": -0.63, "greatest": -0.42}}}, "structure": {"cell": {"a": 4.534, "c": 15.389}, "sites": [["Ca", "4c", 0, 0.5, 0], ["Ca", "4e", 0, 0, 0.1713], ["As", "4e", 0, 0, 0.363], ["O", "2a", 0, 0, 0]], "relaxed_in": "r²SCAN", "starting_structure": "a calculated one from the Materials Project", "slab": {"atoms": 84, "thickness_A": 20.4, "surface_cell": {"a": 9.07, "b": 10.52, "gamma": 102.4}}}, "ground_state": {"method": "r²SCAN", "program": "dft", "energy_above_hull_meV_per_atom": 0, "magnetic_order": "none"}, "notes_on_the_results": {"notes": ["The lowest of the face's empty states lies only 1.14 eV under the vacuum level, and so may reach well outside the face.", "Another cut of this face gives 0.93 J/m²."]}, "run_times": {"this_property": ["The learned potential PET-OMat, first guess at the structure, which DFT may not use (7 atoms): 14 s on 4 vCPUs (AMD EPYC).", "The learned potential PET-OMat, screening and relaxations of candidate slabs, 3 runs (at most 128 atoms): from 46 s (1 face) to 3.6 min (14 faces) on 16 vCPUs (AMD EPYC), summing to 5.5 min.", "r²SCAN relaxation in a fixed cell (14 atoms, 16 k-points, cell with vacuum, 5 steps): 18 s on 4 vCPUs (AMD EPYC).", "r²SCAN relaxation in a fixed cell, 9 runs (cell with vacuum): from 9 s (21 atoms, 16 k-points, 2 steps) to 92 s (84 atoms, 9 k-points, 5 steps) on 16 vCPUs (AMD EPYC), summing to 7.1 min.", "r²SCAN single point, 8 runs: from 9 s (7 atoms, 100 k-points) to 45 s (28 atoms, 9 k-points, cell with vacuum) on 4 vCPUs (AMD EPYC), summing to 2.7 min.", "r²SCAN single point, 12 runs (cell with vacuum): from 16 s (56 atoms, 3 k-points) to 77 s (84 atoms, 12 k-points) on 16 vCPUs (AMD EPYC), summing to 8.5 min.", "r²SCAN single point with band energies, 5 runs (cell with vacuum): from 11 s (21 atoms, 25 k-points, bands at 17 k-points) to 2.7 min (84 atoms, 10 k-points, bands at 18 k-points) on 16 vCPUs (AMD EPYC), summing to 9.5 min.", "r²SCAN single point with band energies (7 atoms, 75 k-points, bands at 1 k-point): 6 s on 4 vCPUs (AMD EPYC).", "HSE06 single point with band energies (7 atoms, 75 k-points, bands at 1 k-point): 10 s on 16 vCPUs (AMD EPYC).", "HSE06 single point, 3 runs (cell with vacuum): from 31 s (14 atoms, 9 k-points) to 75 min (56 atoms, 3 k-points) on 16 vCPUs (AMD EPYC), summing to 86 min.", "HSE06 single point, 2 runs (56 atoms, 4 k-points, cell with vacuum): 33 to 42 min each on 32 vCPUs (AMD EPYC).", "Together these used 72 vCPU-hours.", "These runs were for 5 cuts of its faces together."]}}